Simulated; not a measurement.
{"formula": "C30H41KO6Si", "space_group": "R3m", "property": "effective masses", "method": {"name": "r²SCAN+rVV10 without spin–orbit coupling or phonons, as the bare bands' conductivity masses, averaged over each edge's carriers at 300 K", "program": "The DFT code and BoltzTraP2 26.3.1"}, "notes": ["A carrier's mass is the harmonic mean over directions.", "The distance to the next band is the least at one k-point, among the states within 0.1 eV of the edge.", "A density-of-states mass gives the effective density of states at 300 K, and can lie under the conductivity mass where a band isn't parabolic.", "Values are capped at 50 mₑ. A heavier mass is only rough, and the interpolation's noise can make it far too light.", "Coordinates of k are in the reciprocal axes of the conventional cell.", "The remaining notes are on the crystal's structure and ground state.", "In a crystal of molecules, the gap in r²SCAN+rVV10 was typically 35 to 45% narrower than by G₀W₀ in our tests."], "values": {"electron_mass_mₑ": 40, "electron_masses_by_direction_mₑ": {"in the ab plane": 34, "along c": "over 50"}, "electron_density_of_states_mass_mₑ": 16, "effective_density_of_conduction_states_at_300_K_per_cm3": 1.7e+21, "conduction_bottom_at": "zone-boundary point k = (0.5, 0, 0.5)", "distance_to_the_next_conduction_band_eV": 0.0, "hole_mass_mₑ": "over 50", "hole_masses_by_direction_mₑ": {"in the ab plane": "over 50", "along c": "over 50"}, "hole_density_of_states_mass_mₑ": 14, "effective_density_of_valence_states_at_300_K_per_cm3": 1.4e+21, "valence_top_at": "zone-boundary point k = (0, 1, 0.5)", "distance_to_the_next_valence_band_eV": 1.6}, "structure": {"cell": {"a": 14.141, "c": 13.601}, "sites": [["K", "3a", 0, 0, 0.0002], ["H", "3a", 0, 0, 0.1959], ["H", "3a", 0, 0, 0.4301], ["H", "9b", 0.0848, 0.9152, 0.1541], ["H", "9b", 0.0891, 0.9109, 0.4679], ["H", "9b", 0.1854, 0.8146, 0.1476], ["H", "9b", 0.1905, 0.8095, 0.463], ["H", "9b", 0.2388, 0.7612, 0.3026], ["H", "18c", 0.0299, 0.4339, 0.2978], ["H", "18c", 0.0499, 0.2717, 0.8641], ["H", "18c", 0.0982, 0.3655, 0.9643], ["H", "18c", 0.1063, 0.3896, 0.7366], ["Si", "3a", 0, 0, 0.314], ["C", "9b", 0.0791, 0.9209, 0.3113], ["C", "9b", 0.1077, 0.8923, 0.2223], ["C", "9b", 0.1103, 0.8897, 0.3976], ["C", "9b", 0.1645, 0.8355, 0.2181], ["C", "9b", 0.1672, 0.8328, 0.3951], ["C", "9b", 0.1945, 0.8055, 0.3051], ["C", "18c", 0.0561, 0.2786, 0.9447], ["C", "18c", 0.1112, 0.3886, 0.656], ["O", "9b", 0.1139, 0.8861, 0.9807], ["O", "9b", 0.2223, 0.7777, 0.6257]], "relaxed_in": "r²SCAN+rVV10", "starting_structure": "a measured one from the Crystallography Open Database"}, "ground_state": {"method": "r²SCAN+rVV10", "program": "dft", "energy_above_hull_meV_per_atom": 255, "magnetic_order": "none"}, "notes_on_the_results": {"notes": ["Electrons, whose edge lies at the zone-boundary point k = (0.5, 0, 0.5): 34.5 mₑ in the ab plane and 58 along c, with a harmonic mean of 39.9. Their density-of-states mass, with all bands and valleys, is 16.4 mₑ. At the edge's own wavevector, the next band lies 0.07 eV higher. Among the states within 0.1 eV of the edge, that vertical distance falls to zero.", "Holes, whose edge lies at the zone-boundary point k = (0, 1, 0.5): 91 mₑ in the ab plane and 140 along c, with a harmonic mean of 100. Their density-of-states mass, with all bands and valleys, is 14.3 mₑ. At the edge's own wavevector, the next band lies 1.67 eV lower. Among the states within 0.1 eV of the edge, that vertical distance falls to about 1.60 eV."], "on_the_method": {"known_error": "We have no test on crystals of molecules or on bands as narrow as its electrons' and holes', whose masses depend strongly on the functional, and whose real carriers often hop as small polarons."}}, "run_times": {"this_property": ["r²SCAN+rVV10 single point with band energies, 4 runs (79 atoms, 3×3×3 k-mesh): from 21 s (bands at 16 k-points) to 3.4 min (bands at 320 k-points) on 16 vCPUs (AMD EPYC), summing to 8.0 min.", "BoltzTraP2, band interpolation and Boltzmann transport (79 atoms, 6 bands, 37 irreducible k-points): 2 s on 4 vCPUs (AMD EPYC).", "Together these used 2.1 vCPU-hours."]}}